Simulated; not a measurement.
{"formula": "BaSrCaMgSi2O8", "space_group": "P3m1", "property": "Bader charges", "method": {"name": "r²SCAN, with Bader's analysis of the density", "program": "our DFT code", "known_error": "In our tests on over 100 crystals, our DFT code's and VASP's mean charges of an element differed by 0.01 e in the median, and by about 0.3 e at most, in perchlorates, where our DFT code's match a calculation with all the electrons."}, "notes": ["A Bader charge is not an oxidation state: in a salt it's usually smaller, and in an alloy it also counts how the atoms share the space.", "Our own script averages the atoms' charges, and gives any maximum of the density on a bond between two like atoms of a non-metal or metalloid to those atoms.", "The remaining notes are on the crystal's structure and ground state.", "The gap in r²SCAN is typically 20 to 30% too narrow, by our tests."], "values": {"mean_charges_e": {"Ba": 1.62, "Sr": 1.62, "Ca": 1.63, "Mg": 1.77, "Si": 3.3, "O": -1.65}, "mean_basin_volumes_Å3": {"Ba": 22.4, "Sr": 15.4, "Ca": 12.4, "Mg": 4.4, "Si": 2.8, "O": 14.8}}, "structure": {"cell": {"a": 5.463, "c": 6.908}, "sites": [["Ba", "1a", 0, 0, 0], ["Sr", "1b", "1/3", "2/3", 0.3441], ["Ca", "1c", "2/3", "1/3", 0.6645], ["Mg", "1a", 0, 0, 0.5009], ["Si", "1b", "1/3", "2/3", 0.7739], ["Si", "1c", "2/3", "1/3", 0.2262], ["O", "1b", "1/3", "2/3", 0.0046], ["O", "1c", "2/3", "1/3", 0.9923], ["O", "3d", 0.1747, 0.8253, 0.6783], ["O", "3d", 0.8247, 0.1753, 0.3231]], "relaxed_in": "r²SCAN", "starting_structure": "a calculated one from the Materials Project"}, "ground_state": {"method": "r²SCAN", "program": "our DFT code", "energy_above_hull_meV_per_atom": 14, "magnetic_order": "none"}, "run_times": {"this_property": ["Our DFT code, r²SCAN single point with Bader charges (14 atoms, 288 k-points): 18 s on 4 vCPUs (AMD EPYC)."]}}